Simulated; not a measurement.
{"formula": "ScN", "space_group": "Fm-3m", "property": "relaxed structure and ground state", "method": {"name": "rVV10", "program": "VASP 6.6.1", "in_general": "The crystal is relaxed with density functional theory in VASP, a plane-wave PAW code, using rVV10, a nonlocal van der Waals functional, with spin. DFT starts from a learned potential's guess (PET-MAD or PET-OMat) where that lies near the starting structure, and from the starting structure too where the guess goes far. A few collinear magnetic orders are tried wherever a moment survives, and the relaxation keeps the starting symmetry unless such an order lowers it. All this is at 0 K, for perfectly ordered crystals, without zero-point energy, spin–orbit coupling or a Hubbard U. VASP gives the energies, forces and stresses, and our own optimiser moves the atoms and the cell, with the stress corrected for the finite cutoff."}, "structure": {"cell": {"a": 4.53}, "sites": [["Sc", "4a", 0, 0, 0], ["N", "4b", 0.5, 0.5, 0.5]], "relaxed_in": "rVV10", "starting_structure": "a measured one from the Crystallography Open Database", "before_relaxation": {"space_group": "Fm-3m", "cell": {"a": 4.5}, "sites": [["Sc", "4a", 0, 0, 0], ["N", "4b", 0.5, 0.5, 0.5]]}}, "values": {"volume_Å3_per_atom": 11.62, "density_g_per_cm3": 4.21, "formation_energy_eV_per_atom": -2.034, "band_gap_eV": 0.0, "magnetic_order": "none"}, "measured": ["Measured at an unlisted temperature: a = 4.500 Å (Schuster and Bauer, Journal of the Less-Common Metals 109, 345, 1985; COD 1539297). The relaxed volume is 2.0% larger."], "notes_on_the_results": {"notes": ["Relaxed ScN: space group Fm-3m, 2 atoms in the primitive cell, 11.62 Å³ per atom, 4.21 g/cm³", "Neighbours: Sc has 6 N at 2.27 Å and 12 Sc at 3.20 Å [ScN₆ octahedron]. N has 6 Sc at 2.27 Å.", "Formation energy: −2.034 eV per atom, from hcp Sc (space group P6_3/mmc) and N₂ molecules.", "Magnetism: no moments. No lower state came from starting with parallel spins.", "Band gap (rVV10): none, or under 0.05 eV, as the valence and conduction bands touch or nearly do. They are at most 0.03 eV apart, and the search goes no further. The density of states at the Fermi level, averaged over about 0.1 eV, is under 0.02 per eV per atom."]}, "run_times": {"this_calculation": ["VASP, rVV10 single point, 3 runs (2 atoms, light settings): from 16 s (6×6×6 k-mesh, spin-polarised) to 26 s (12×12×12 k-mesh) on 16 vCPUs (AMD EPYC), summing to 66 s.", "The learned potential PET-OMat, finite-difference Hessian to precondition DFT's relaxation, 2 runs (2 atoms): 8 to 9 s each on 4 vCPUs (Intel Xeon).", "VASP, rVV10 relaxation, 2 runs (2 atoms, 3 steps): 28 s (2,000 k-points) and 56 s (17×17×17 k-mesh) on 16 vCPUs.", "VASP, rVV10 single point with band energies (2 atoms, 12×12×12 k-mesh, bands at 621 k-points): 34 s on 16 vCPUs (AMD EPYC).", "Together these used 50 vCPU-minutes."]}}